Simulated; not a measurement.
{"formula": "TiFe5", "space_group": "Cmmm", "property": "plasma frequency and Fermi velocity", "method": {"name": "r²SCAN", "program": "The DFT code and BoltzTraP2 26.3.1", "known_error": "In our tests on 28 metals, its plasma frequencies missed the measured ones by 13% in the median and were mostly too high, most of all in the magnets Fe and FeSn, at 1.7 and 2.6 times the measured."}, "notes": ["BoltzTraP2 interpolated the bands from 1210 irreducible k-points. The sums over the Fermi surface are at 300 K, without spin–orbit coupling. The plasma frequency is Drude's, unscreened. All electrons are taken to have one mean free path λ, which isn't calculated. Correlations that make electrons heavier are left out.", "These are the figures of the magnetic order that is given, and can change much with that order.", "The remaining notes are on the crystal's structure and ground state.", "r²SCAN puts the magnetic metals Cr, Fe and Co too low in energy beside many of their compounds, so one that has been made can seem unstable, most of all where that element is among its competing phases.", "r²SCAN can give a metal moments that are too large, or that the real one lacks, and can choose the wrong order."], "structure": {"cell": {"a": 4.096, "b": 8.834, "c": 4.033}, "sites": [["Ti", "2a", 0, 0, 0], ["Fe", "2c", 0.5, 0, 0.5], ["Fe", "4i", 0, 0.3305, 0], ["Fe", "4j", 0, 0.1721, 0.5]], "relaxed_in": "r²SCAN", "starting_structure": "a calculated one from the Alexandria database"}, "values": {"plasma_frequency_eV": 4.52, "rms_fermi_velocity_1e5_m_per_s": 3.81, "resistivity_times_mean_free_path_1e-16_ohm_m2": 10.7, "lowest_plasma_frequency_eV": 4.02, "highest_plasma_frequency_eV": 5.03, "resistivity_times_mean_free_path_along_best_axis_1e-16_ohm_m2": 9.17, "resistivity_times_mean_free_path_along_worst_axis_1e-16_ohm_m2": 13.5, "spin_polarisation_of_current_percent": 1}, "ground_state": {"method": "r²SCAN", "program": "dft", "energy_above_hull_meV_per_atom": 31, "magnetic_order": "ferrimagnetic"}, "notes_on_the_results": {"notes": ["The plasma frequency is 5.03 eV along a, 4.44 along c and 4.02 along b, with a root mean square of 4.52.", "The resistivity times λ is 9.17 × 10⁻¹⁶ Ω m² along a, 10.3 along c and 13.5 along b, with a harmonic mean of 10.7.", "The mean plasma frequency is 3.21 eV for the majority spin and 3.18 eV for the minority spin, which add in squares. In these sums the two spins have 0.18 and 0.48 states per eV and atom, with root-mean-square velocities of 5.21 and 3.15 × 10⁵ m/s. With one relaxation time, the current's spin polarisation is 1%, in favour of the majority spin."]}, "run_times": {"this_property": ["r²SCAN single point with band energies, 6 runs (6 atoms, 1,152 k-points, spin-polarised): from 13 s (bands at 179 k-points) to 19 s (bands at 320 k-points) on 16 vCPUs (AMD EPYC), summing to 1.7 min.", "BoltzTraP2, band interpolation and Boltzmann transport, 3 runs (6 atoms, 13 bands): from 14 s (179 irreducible k-points) to 22 s (1,210 irreducible k-points) on 4 vCPUs (AMD EPYC), summing to 50 s.", "Together these used 30 vCPU-minutes."]}}